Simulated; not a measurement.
{"material": "perovskite LaAlO₃, as a (001) film at −3% biaxial strain", "wanted": "its permittivity, soft modes and gap, as a capacitor's dielectric", "series": ["perovskite LaAlO₃, as a (001) film under biaxial strain: the strain changes", "perovskite LaMO₃, as a (001) film at −3% biaxial strain: M changes"], "method": "Plane-wave PAW DFT in VASP 6.6.1 (a patched build, r10), at 0 K and without spin, in a neutral periodic cell, La₄Al₄O₁₂. It has a cutoff of 600 eV, mostly the GW potentials, a correction for Pulay stress, and 16 k-points, moved a quarter of a step off Γ. The learned potential PET-MAD searched for distortions from 34 shaken starts, in 2 orientations, and PBEsol relaxed its lowest 2 minima and went on from the lowest. Each functional relaxed the atoms and the lattice itself, and went on downhill wherever a vibration at Γ was unstable, alone or with a strain, whose stiffness was taken from the learned potential. So only distortions with this cell's period were tried. The film is a bulk cell with no surfaces, which can stretch and shear out of its plane. Its strain is counted from the stress-free cell's lattice in the same functional, made cubic at its own volume, and is positive in tension. Force constants are by central differences: along all 57 directions in PBEsol, and along the soft and polar ones (9 in r²SCAN+rVV10 and 9 in the LDA) in the others, with PBEsol's between the rest. Optical permittivities and Born charges are by perturbation theory, which VASP doesn't have for meta-GGAs. So each permittivity that is labelled r²SCAN+rVV10 has that functional's structure and forces, but PBEsol's optical part and Born charges on that structure. For fields of 1 MV/cm, the atoms are relaxed at fixed strain under the field's forces on their zero-field Born charges, with the symmetry that the field leaves. Gaps are on a finer mesh through Γ. A hybrid's is for the r²SCAN+rVV10 structure, as PBEsol's gap there plus the hybrid's change from it on a coarse mesh. The dielectric-dependent hybrid is PBE0 with its share of exact exchange set to 1 over PBEsol's mean optical permittivity there.", "definitions": "Permittivities are relative and at fixed strain, for one domain with classical ions at 0 K, and have no part from moving walls, hopping defects or carriers. a, b and c are the conventional axes of the ideal perovskite structure, as this cell deforms them. Where it shears them, values along a, b and c are along the three perpendicular directions that lie nearest to them. A mean is a third of the trace. A numerical range is for every force constant being 0.1 eV/Å² stiffer or softer, and a permittivity is given as over a value where a direction that carries a dipole is too flat to resolve. The permittivity between two fields is the change in electric displacement over the change in field, each applied to the relaxed cell. An axis's soft mode is the lowest transverse vibration that gives at least a tenth of the ions' permittivity along it, or else the one that gives most. Where several give about a tenth, a slight change in the forces can change which that is. Even with no strain, a film's plane can split equal vibrations, and so their share. A negative frequency is an imaginary one. A polar distortion is one that allows a polarisation which the ions on their ideal sites wouldn't, and may be only a dopant's off-centring. Shifts are from the nearest ideal sites, less the anions' mean shift. Their polarisation has no part from the electrons, and includes that of the atoms that move around a dopant or vacancy, which isn't ferroelectricity. Space groups hold within 0.012 Å, and coordinations are Hoppe's effective ones. A cell's framework is the bonds of the cations on Al's sites, up to 1.3 times each one's mean length. The cell counts as its phase while it keeps most of the ideal framework's bonds, gains few others, and keeps roughly its shape, so it may be tilted, distorted, or rebuilt around a dopant.", "known_errors": ["Against measurements, where the first method is judged by marks that were set beforehand. In these checks alone, a cell with any polar distortion counts as having a 1/ε of 0, since none of the measured crystals is ferroelectric.", "1/ε of zirconates, hafnates, scandates and like perovskites at room temperature, in r²SCAN+rVV10, PBEsol and the LDA: 22 values are off by a mean 10%, 13% and 11%, or with signs −2.5%, −8% and −2.3% (mark 20%). That passes.", "1/ε between undoped oxides or their axes, in r²SCAN+rVV10, PBEsol and the LDA: 20 changes are off by 23%, 24% and 26% of their mean size (mark 50%); the sign is right in 20, 20 and 20 of 20 (mark 80%). That passes. Scored again afterwards, with each polar cell's own permittivity: 20 changes are off by 24%, 26% and 26% of their mean size; the sign is right in 20, 19 and 20 of 20.", "Anatase's soft mode under strain, with no measurement on strained rutile, in r²SCAN+rVV10, PBEsol and the LDA: 3 changes are off by 113%, 121% and 62% of their mean size (mark 50%); the sign is right in 3, 3 and 3 of 3 (mark 100%). That misses.", "The permittivity in a field has no check against measurements for such oxides.", "Undoped oxides' soft modes at room temperature, in r²SCAN+rVV10, PBEsol and the LDA: 11 values are off by a mean 17%, 27% and 15%, or with signs −14%, −27% and −9% (mark 15%). That misses.", "Lattice constants from rutile to RuO₂, IrO₂ and SnO₂, in r²SCAN+rVV10, PBEsol and the LDA: 6 changes are off by 10%, 17% and 16% of their mean size (mark 20%); the sign is right in 6, 6 and 6 of 6 (mark 100%). That passes.", "Undoped oxides' lattice constants at room temperature, in r²SCAN+rVV10, PBEsol and the LDA: 12 values are off by a mean 0.2%, 0.3% and 1.2%, or with signs −0.2%, −0.3% and −1.2% (mark 0.5%). That passes.", "Undoped oxides' optical permittivity, which for the first method is PBEsol's on its structure, in r²SCAN+rVV10, PBEsol and the LDA: 7 values are off by a mean 15%, 16% and 15%, or with signs 15%, 16% and 15% (mark 10%). That misses.", "Undoped oxides' gaps, mostly optical ones, in HSE06, the dielectric-dependent hybrid, r²SCAN+rVV10, PBEsol and the LDA: 18 values are off by a mean 8%, 6%, 29%, 42% and 40%, or with signs −2.6%, 3.0%, −29%, −42% and −40% (mark 10%); 11 changes are off by 38%, 20%, 38%, 48% and 43% of their mean size (mark 50%); the sign is right in 10, 11, 10, 9 and 10 of 11 (mark 80%). That passes.", "A ferroelectric cell's permittivity is that of one frozen domain. So a dopant or strain that makes it more polar can lower it here, and yet raise it at room temperature, by bringing the Curie point nearer. No such permittivity has a check against measurements.", "A finer k-mesh moved a soft mode's force constant by up to 0.1 eV/Å² in rutile, anatase and SrTiO₃, which is about 3% of a permittivity of 100, and 30% of one of 1,000. Equivalent axes can differ by as much. Four cases were repeated whole on finer meshes, which moved their gaps by under 1%.", "In the first 63 repeats in Quantum ESPRESSO, with other potentials, PBEsol's 1/ε differed by a median 3%. Soft crystals differed more: KTaO₃'s permittivity was about 330 here and 2,500 there, and BaO's 109 and 75.", "The learned potential slightly favours polar forms. Of the first 135 cells that were searched again from another seed, two ended lower, by 1 and 4 meV per formula unit. "], "static_permittivity_normal_to_the_film": {"r²SCAN+rVV10": 30.2, "PBEsol": 30.2, "LDA": 28.0}, "static_permittivity_along_a_b_c": {"r²SCAN+rVV10": [19.6, 19.6, 30.2], "PBEsol": [20.5, 20.5, 30.2], "LDA": [19.4, 19.4, 28.0]}, "mean_static_permittivity": {"r²SCAN+rVV10": 23.1, "PBEsol": 23.7, "LDA": 22.2}, "optical_permittivity_along_a_b_c": {"PBEsol on the r²SCAN+rVV10 structure": [4.74, 4.74, 4.94], "PBEsol": [4.7, 4.7, 4.95], "LDA": [4.68, 4.68, 4.91]}, "normal to the film": {"static_permittivity's_numerical_range": {"r²SCAN+rVV10": [29.9, 30.6], "PBEsol": [29.8, 30.6], "LDA": [27.7, 28.3]}, "permittivity_between_fields_of_±1_MV_per_cm": {"r²SCAN+rVV10": 30.2, "PBEsol": 30.2, "LDA": 28.1}, "polarisation_gained_in_each_field_uC_per_cm2": {"r²SCAN+rVV10": [2.59, 2.59], "PBEsol": [2.58, 2.58], "LDA": [2.4, 2.4]}, "energy_stored_in_each_field_J_per_cm3": {"r²SCAN+rVV10": [1.29, 1.29], "PBEsol": [1.29, 1.29], "LDA": [1.2, 1.2]}}, "soft_mode_along_a_b_c_per_cm": {"r²SCAN+rVV10": [206, 206, 192], "PBEsol": [199, 199, 193], "LDA": [209, 209, 203]}, "its_share_of_the_ions'_permittivity": {"r²SCAN+rVV10": [0.74, 0.74, 0.78], "PBEsol": [0.74, 0.74, 0.76], "LDA": [0.72, 0.72, 0.75]}, "the_cell's_lowest_and_highest_optical_vibration_per_cm": {"PBEsol": [94, 796]}, "gap_eV": {"r²SCAN+rVV10": 3.45, "PBEsol": 2.96, "LDA": 2.96, "HSE06": 4.4, "dielectric-dependent hybrid": 4.78}, "dielectric-dependent_hybrid's_share_of_exact_exchange": 0.208, "space_group": {"r²SCAN+rVV10": "I4/mcm", "PBEsol": "I4/mcm", "LDA": "I4/mcm"}, "a_b_c_A": {"r²SCAN+rVV10": [3.667, 3.667, 3.884], "PBEsol": [3.666, 3.666, 3.884], "LDA": [3.636, 3.636, 3.852]}, "angles_deg": {"r²SCAN+rVV10": [90.0, 90.0, 90.0], "PBEsol": [90.0, 90.0, 90.0], "LDA": [90.0, 90.0, 90.0]}, "volume_per_formula_unit_A3": {"r²SCAN+rVV10": 52.24, "PBEsol": 52.19, "LDA": 50.93}, "mean_polar_shift_of_Al_along_a_b_c_A": {"r²SCAN+rVV10": [0.0, 0.0, 0.0], "PBEsol": [0.0, 0.0, 0.0], "LDA": [0.0, 0.0, 0.0]}, "mean_angle_at_the_anions_that_join_octahedra_deg": {"r²SCAN+rVV10": 171.3, "PBEsol": 169.4, "LDA": 169.9}, "as_a_film": {"normal_along_a_b_c": [0.0, 0.0, 1.0], "mean_stress_in_the_plane_GPa": {"r²SCAN+rVV10": -12.7, "PBEsol": -11.6, "LDA": -12.7}, "energy_over_the_stress-free_cell_meV_per_formula_unit": {"r²SCAN+rVV10": 116.7, "PBEsol": 102.7, "LDA": 110.6}}, "what_explains_them_in_r²SCAN+rVV10": {"by_element": {"La": {"mean_bond_A": 2.612, "shortest_bond_A": 2.531, "coordination": 11.2, "largest_shift_A": 0.0, "mean_PBEsol_born_charge_along_a_b_c_e": [4.36, 4.36, 4.67]}, "Al": {"mean_bond_A": 1.871, "shortest_bond_A": 1.846, "coordination": 5.9, "largest_shift_A": 0.0, "mean_PBEsol_born_charge_along_a_b_c_e": [2.89, 2.89, 2.91]}, "O": {"largest_shift_A": 0.21, "mean_PBEsol_born_charge_along_a_b_c_e": [-2.42, -2.42, -2.53]}}, "framework's_bonds": {"ideal": 24, "lost": 0, "new": 0}, "valence_edge": {"over_the_mean_potential_at_the_oxygen_cores_eV": 122.17, "elements'_shares": {"O": 0.96}}, "conduction_edge": {"over_the_mean_potential_at_the_oxygen_cores_eV": 125.62, "elements'_shares": {"La": 0.9, "O": 0.1}}}, "changes": {"from": "perovskite LaAlO₃, as a (001) film at 0% biaxial strain", "1000 over the static permittivity normal to the film": {"r²SCAN+rVV10": -4.9, "PBEsol": -3.9, "LDA": -3.5, "methods_agree_on_the_sign": "yes"}, "1000 over the mean static permittivity": {"r²SCAN+rVV10": 5.3, "PBEsol": 4.9, "LDA": 5.8, "methods_agree_on_the_sign": "yes"}, "the permittivity between fields of ±1 MV/cm normal to the film": {"r²SCAN+rVV10": 3.9, "PBEsol": 3.2, "LDA": 2.5, "methods_agree_on_the_sign": "yes"}, "the gap, in eV": {"r²SCAN+rVV10": -0.86, "PBEsol": -0.8, "LDA": -0.79, "HSE06": -0.89, "dielectric-dependent hybrid": -0.88, "methods_agree_on_the_sign": "yes"}}, "r²SCAN+rVV10_structure": {"cell_A": [[3.667, 3.667, 0.0], [3.667, -3.667, 0.0], [0.0, 0.0, -7.768]], "fractional_positions": {"La": "0.0000 0.0000 0.5000; 0.0000 0.0000 0.0000; 0.5000 0.5000 0.5000; 0.5000 0.5000 0.0000", "Al": "0.0000 0.5000 0.7500; 0.0000 0.5000 0.2500; 0.5000 0.0000 0.7500; 0.5000 0.0000 0.2500", "O": "0.0000 0.5000 0.5000; 0.0000 0.5000 0.0000; 0.2787 0.2787 0.7500; 0.5000 0.0000 0.5000; 0.2213 0.2213 0.2500; 0.5000 0.0000 0.0000; 0.2213 0.7787 0.7500; 0.2787 0.7213 0.2500; 0.7787 0.2213 0.7500; 0.7213 0.7213 0.7500; 0.7213 0.2787 0.2500; 0.7787 0.7787 0.2500"}}, "run_times": ["a search with the learned potential PET-MAD, 2 runs (20 atoms): 54 to 97 s each on 16 vCPUs (AMD EPYC, Intel Xeon).", "PBEsol relaxation in VASP, 7 runs (20 atoms): 97 to 380 s each on 16 vCPUs (AMD EPYC, Intel Xeon).", "PBEsol forces on displaced atoms in VASP, 3 runs (20 atoms): 364 to 889 s each on 16 vCPUs (AMD EPYC, Intel Xeon).", "r²SCAN+rVV10 relaxation in VASP, 2 runs (20 atoms): 671 to 998 s each on 16 vCPUs (AMD EPYC).", "PBEsol permittivity and Born charges by perturbation theory in VASP, 3 runs (20 atoms): 362 to 805 s each on 16 vCPUs (AMD EPYC).", "r²SCAN+rVV10 forces on displaced atoms in VASP, 4 runs (20 atoms): 372 to 567 s each on 16 vCPUs (AMD EPYC, Intel Xeon).", "r²SCAN+rVV10 relaxation under constant forces in VASP (20 atoms): 839 s on 16 vCPUs (AMD EPYC).", "r²SCAN+rVV10 levels on a fine mesh in VASP (20 atoms): 262 s on 16 vCPUs (AMD EPYC).", "PBEsol relaxation under constant forces in VASP (20 atoms): 148 s on 16 vCPUs (AMD EPYC).", "PBEsol levels on a fine mesh in VASP, 3 runs (20 atoms): 130 to 226 s each on 16 vCPUs (AMD EPYC, Intel Xeon).", "LDA relaxation in VASP, 2 runs (20 atoms): 156 to 229 s each on 16 vCPUs (AMD EPYC).", "LDA forces on displaced atoms in VASP, 2 runs (20 atoms): 302 to 360 s each on 16 vCPUs (AMD EPYC).", "LDA permittivity and Born charges by perturbation theory in VASP (20 atoms): 323 s on 16 vCPUs (AMD EPYC).", "LDA relaxation under constant forces in VASP (20 atoms): 113 s on 16 vCPUs (AMD EPYC).", "LDA levels on a fine mesh in VASP (20 atoms): 156 s on 16 vCPUs (AMD EPYC).", "HSE06 single point in VASP, 2 runs (20 atoms): 255 to 305 s each on 32 vCPUs (AMD EPYC, Intel Xeon).", "dielectric-dependent hybrid single point in VASP (20 atoms): 268 s on 32 vCPUs (Intel Xeon)."]}